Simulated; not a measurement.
{"film": "amorphous In–Ga–Zn oxide (In:Ga:Zn = 1:3:2)", "defect": "two H in an oxygen vacancy", "method": "Plane-wave PAW DFT in VASP 6.6.1, with the potentials In_d, Ga_d_GW, Zn, O and H, at 450 eV, in a periodic amorphous cell of about 72 metal atoms, made self-consistent at the one k-point (¼, ¼, ¼). Each run begins with a rough one in PBEsol, which in a charged cell gives a BRMIX warning, as it starts from neutral atoms. Every run is a single point at a structure that r²SCAN relaxed in our DFT code, in a cell that a learned potential had quenched. A defect's structure is a minimum from a search about one site. It needn't be the lowest there, nor its charge the stable one. The cell has one defect for about 100 O, and a uniform background cancels any charge. Its O are matched to the perfect film's by the least movement, which also names any vacant site, and a distance from the defect is from the nearest of that site and its H. r²SCAN and LAK are meta-GGAs, and HSE06 is a screened hybrid. A quadrupole coupling, as NMR sees it, is C_Q = eQV_zz/h, where V_zz is the largest principal value in size of the electric field gradient at the nucleus, with the atoms at rest and no spin. η is that tensor's asymmetry, from 0 to 1, and near 1 the sign of C_Q means little. Q is 2.85783 for ²H, −25.58 for ¹⁷O, 772 for ¹¹⁵In, 107 for ⁷¹Ga and 122 for ⁶⁷Zn, in mb (Pyykkö, Mol. Phys. 116, 1328, 2018), the last good to 8%. The cores are frozen, so their polarisation is left out. The atoms described are any H, any hydroxyl's O, the nearest metal to any H on metal and, where electrons are trapped, the nearby metal or pair of metals whose spheres gain most s electrons in r²SCAN. Beside an H, those must also match the metals that hold the electrons in our DFT code. If that leaves no O or no metal, the most changed one is added, which is that within 4 Å whose 1s level the defect moves most, up or down. In, Ga and Zn count as bonded to O within 2.65, 2.35 and 2.5 Å, and to H within 2.45, 2.2 and 2.25, and H to O within 1.3.", "film's_making": "The film is modelled by 8 cubic, periodic and stoichiometric cells of 168 atoms, with no surface and no hydrogen of their own. A learned potential cooled each from a melt, at 10 K/ps from 1,900 to 700 K, at no pressure. r²SCAN relaxed the cells to zero pressure, though a cube keeps a shear stress of about 1 GPa, and aged them: it put a vacancy (neutral, and +2) or a proton at each O, or a hydride beside each metal atom, relaxed, undid that and relaxed again, and kept any form that was over 0.04 eV lower with no O–O or metal–metal bond. A wider search can still find lower ones. A sputtered or ALD film isn't made so, and its structure may differ.", "known_errors": "Against PySCF's r²SCAN with all electrons in 11 small molecules, the gradients at In, Ga and Zn were on average 10 to 12% too small with the usual potentials, and 2 to 4% with semicore ones, which free the next s and p shells. With either they were about 4% too small at O, and 3% too large at H. In four cells of amorphous InGaZnO₄, semicore potentials raised In's by 10%, Ga's by 9% and Zn's by 4%. No value here is corrected for that. In five defects' cells with the usual potentials, a cutoff of 600 eV or four k-points moved an element's in r²SCAN by under 1% on average. No larger cell was tried, and no second code has repeated a film.", "lab_check": "Against seven measured couplings of Zn, Ga and O in crystalline oxides and hydroxides, r²SCAN's median miss was 20%, which misses our bar of 15%, LAK's 20% and HSE06's 18%. r²SCAN's were 20 to 26% too small at three Ga, 43% at the one Zn, and up to 17% too large at three O. With semicore potentials, which we tried afterwards, its median miss was 18%. We found none at In or H, or in a film.", "series": "Quadrupole couplings: pairs of H in oxygen vacancies in amorphous In–Ga–Zn oxide (In:Ga:Zn = 1:3:2)", "cell": {"name": "cell 5, site 78", "atoms_with_no_defect": "In12 Ga36 Zn24 O96", "side_Å": 12.89, "film's_density_g/cm³": 5.48}, "charge": "0", "hydrogen_is": "two H on metals", "metals_about_the_vacant_site_in_the_perfect_film": "InGaZn2", "atoms_within_4_Å_of_the_defect_or_described_below,_by_their_numbers_in_this_cell,_xyz_in_Å": "the vacant site: 0.84 -0.02 -0.78; H 167: 0.00 0.00 0.00; H 168: 1.09 0.15 -2.20; Ga 28: 0.12 1.53 -0.05; Zn 61: -0.06 -1.01 -1.80; In 2: 2.93 0.83 -1.66; Zn 69: 2.13 -1.53 0.43; O 166: 0.84 -2.40 -0.75; O 96: 1.41 2.33 -1.17; O 148: -2.01 0.04 1.50; O 144: 0.40 -1.92 -3.52; Zn 52: -0.73 -1.38 2.05; O 145: 3.18 0.14 0.35; O 136: -2.00 -1.00 -1.32; O 155: 3.40 -1.14 -2.29; O 88: 0.84 1.95 1.63; Ga 35: 2.20 -2.02 -3.38; O 147: 1.24 -1.06 2.24; O 157: -1.11 2.53 -1.10; O 107: 3.51 1.35 -3.71; Ga 16: -3.11 -0.44 0.11; Ga 23: 0.16 3.29 -2.49; Ga 40: 1.47 0.71 2.86; O 135: 0.96 2.83 -4.11; O 142: 2.77 -1.27 -5.03; O 72: -1.10 -3.12 1.41; Zn 48: -0.61 -3.64 -0.36; O 106: -2.52 0.85 -3.54; O 82: 3.40 -3.00 -0.32; O 137: 4.11 2.63 -1.41; Ga 45: 4.01 0.07 -4.91", "nuclei": [{"nucleus": "²H of atom 167", "is": "an H on metal", "neighbours_(and_how_many_O_each_metal_has)": "Ga at 1.54 Å (3 O), Zn at 2.07 Å (3 O); nearest O at 2.51 and 2.60 Å", "C_Q_MHz": {"r²SCAN": 0.081, "LAK": 0.084, "HSE06": 0.081}, "η": {"r²SCAN": 0.16, "LAK": 0.16, "HSE06": 0.17}}, {"nucleus": "²H of atom 168", "is": "an H on metal", "neighbours_(and_how_many_O_each_metal_has)": "Zn at 1.69 Å (3 O), In at 2.03 Å (5 O); nearest O at 2.42 and 2.56 Å", "C_Q_MHz": {"r²SCAN": 0.056, "LAK": 0.058, "HSE06": 0.058}, "η": {"r²SCAN": 0.02, "LAK": 0.03, "HSE06": 0.02}}, {"nucleus": "¹⁷O of atom 145", "is": "the most changed O within 4 Å", "neighbours_(and_how_many_O_each_metal_has)": "Ga at 1.86 Å (4 O), Zn at 1.97 Å (4 O), In at 2.14 Å (5 O)", "from_the_defect_Å": 2.59, "in_the_perfect_film": "Ga at 1.82 Å (4 O), Zn at 2.04 Å (5 O), In at 2.11 Å (6 O)", "moved_from_there_Å": 0.18, "in_the_perfect_film_in_r²SCAN": {"C_Q_MHz": 5.22, "η": 0.66}, "C_Q_MHz": {"r²SCAN": 5.46, "LAK": 5.15, "HSE06": 5.61}, "η": {"r²SCAN": 0.73, "LAK": 0.75, "HSE06": 0.74}}, {"nucleus": "⁷¹Ga of atom 28", "is": "the nearest metal to an H on metal", "neighbours": "O at 1.88, 1.89 and 1.90 Å; H at 1.54 Å; nearest metal Ga at 3.01 Å", "from_the_defect_Å": 1.54, "in_the_perfect_film": "O at 1.79, 1.86, 1.87 and 1.91 Å; nearest metal Ga at 2.97 Å", "moved_from_there_Å": 0.17, "in_the_perfect_film_in_r²SCAN": {"C_Q_MHz": 22.3, "η": 0.6}, "C_Q_MHz": {"r²SCAN": -28.4, "LAK": -28.3, "HSE06": -28.9}, "η": {"r²SCAN": 0.96, "LAK": 0.96, "HSE06": 0.97}}, {"nucleus": "⁶⁷Zn of atom 61", "is": "the nearest metal to an H on metal", "neighbours": "O at 1.96, 2.00 and 2.00 Å; H at 1.69 and 2.07 Å; nearest metal Ga at 2.94 Å", "from_the_defect_Å": 1.69, "in_the_perfect_film": "O at 1.93, 1.94, 1.94 and 1.94 Å; nearest metal Zn at 2.92 Å", "moved_from_there_Å": 0.36, "in_the_perfect_film_in_r²SCAN": {"C_Q_MHz": 11.7, "η": 0.59}, "C_Q_MHz": {"r²SCAN": -9.5, "LAK": -9.7, "HSE06": -9.6}, "η": {"r²SCAN": 0.67, "LAK": 0.64, "HSE06": 0.67}}], "other_atoms_within_4_Å": {"columns": "the atom (and its neighbours), its distance from the defect in Å, C_Q in MHz in the perfect film in r²SCAN, the same here in r²SCAN, LAK and HSE06, and η here in r²SCAN", "rows": ["In 2 (5 O and 1 H, was 6 O) 2.03 214 145 144 152 0.86", "Zn 69 (4 O, was 5 O) 2.32 -18.3 27.6 28.1 27.6 0.74", "O 166 (Zn4) 2.38 1.87 2.77 2.63 2.85 0.77", "O 96 (In2Ga2) 2.42 -0.74 -1.58 -1.48 -1.65 0.81", "O 148 (Ga2Zn) 2.51 3.76 4.11 3.82 4.28 0.36", "O 144 (InGaZn) 2.56 5.56 5.49 5.03 5.71 0.63", "Zn 52 (4 O) 2.57 18.6 18.9 19.2 19.1 0.58", "O 136 (Ga2Zn) 2.60 4.87 4.95 4.63 5.13 0.59", "O 155 (InGa2) 2.65 5.41 5.25 4.93 5.43 0.63", "O 88 (Ga3) 2.68 6.18 5.85 5.44 6.08 0.43", "Ga 35 (4 O) 2.71 16.5 -20.3 -20.5 -21.2 0.77", "O 147 (GaZn3) 2.77 2.79 2.80 2.67 2.87 0.67", "O 157 (Ga2Zn2) 2.97 -2.74 -2.53 -2.51 -2.57 0.75", "O 107 (In2Ga2) 3.09 1.50 1.51 1.49 1.52 0.51", "Ga 16 (4 O) 3.14 16.2 17.2 17.1 17.7 0.42", "Ga 23 (5 O) 3.29 11.8 8.9 9.0 9.4 0.57", "Ga 40 (4 O) 3.29 7.6 8.6 8.6 8.7 0.76", "O 135 (Ga3) 3.29 4.56 4.69 4.37 4.87 0.98", "O 142 (Ga3) 3.59 5.54 5.39 5.02 5.57 0.32", "O 72 (GaZn2) 3.60 4.84 4.78 4.41 5.01 0.14", "Zn 48 (4 O) 3.71 30.1 31.1 31.7 31.6 0.32", "O 106 (InGaZn) 3.91 5.31 5.24 4.85 5.45 0.50", "O 82 (Ga2Zn2) 3.95 -1.63 1.25 1.25 1.24 0.85", "O 137 (In3Zn) 3.98 1.30 1.72 1.54 1.90 0.53", "Ga 45 (4 O) 3.99 19.6 18.7 18.8 19.4 0.69"]}, "run_times": ["r²SCAN ground state, with core levels and field gradients, in VASP, 2 runs (168 to 169 atoms): 504 to 850 s each on 16 vCPUs (AMD EPYC, Intel Xeon).", "LAK ground state, with core levels and field gradients, in VASP (169 atoms): 984 s on 16 vCPUs (AMD EPYC).", "HSE06 ground state, with core levels and field gradients, in VASP (169 atoms): 3,265 s on 16 vCPUs (AMD EPYC)."]}